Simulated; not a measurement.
{"formula": "Hf6PtSb2", "space_group": "P-62m", "property": "relaxed structure and formation energy", "method": {"name": "r²SCAN", "program": "dft", "known_error": "On compounds other than oxides and halides in our tests, it missed measured formation enthalpies by 0.06 eV per atom and volumes by 1.6% on average. Its competing phases and elements may have used any of our builds. Put on one zero, their energies agreed within 0.13 meV per atom in nine of ten, but about one magnetic run in fifty ended in another state."}, "notes": ["A learned potential took the relaxation's first steps, and DFT finished it. No distortion of lower symmetry was looked for, except any that an order of spins or orbitals brings, so the crystal may be unstable against one.", "The values with spin–orbit coupling rest on a further run, with no atom moved. All the others leave it out.", "The hull is built from a list of measured and predicted phases of these elements, in the same method. Most of those were relaxed by a learned potential and then loosely by DFT, which in a few left the potential's cell as it was.", "In our tests the cohesive energies of 22 transition metals missed by 0.4 eV per atom on average, and a compound carries its elements' errors in proportion.", "The states at the Fermi level are averaged over about 0.1 eV.", "A label such as Hf1 counts that element's sites, in the structure's order.", "The formation energy is relative to hcp Hf, fcc Pt and rhombohedral Sb.", "Our list of phases has no other structure of this formula, so none was compared."], "values": {"formation_energy_eV_per_atom": -0.688, "energy_above_hull_meV_per_atom": 0, "cohesive_energy_eV_per_atom": 6.13, "band_gap_eV": 0.0, "states_at_fermi_level_per_eV_per_atom": 0.49, "unenhanced_sommerfeld_coefficient_mJ_per_K2_per_mol_of_atoms": 1.15, "density_g_per_cm3": 13.16, "volume_Å3_per_atom": 21.16, "magnetic_order": "none", "formation_energy_with_spin_orbit_eV_per_atom": -0.694, "band_gap_with_spin_orbit_eV": 0.0, "states_at_fermi_level_with_spin_orbit_per_eV_per_atom": 0.49, "dimensions_of_bonding": 3, "is_polar": false, "nearest_neighbours_Å": {"Hf–Pt": 2.67, "Hf–Sb": 2.96}, "neighbours": {"Hf1": "4 Sb at 2.99 Å, 1 Pt at 3.13 Å and 8 Hf (2 at 3.25, 4 at 3.29 and 2 at 3.65 Å)", "Hf2": "2 Pt at 2.67 Å (86° apart), 2 Sb at 2.96 Å and 10 Hf at 3.25 to 3.65 Å", "Pt": "9 Hf (6 at 2.67 and 3 at 3.13 Å)", "Sb": "9 Hf (3 at 2.96 and 6 at 2.99 Å)"}, "shortest_distances_of_other_pairs_Å": {"Pt–Pt": 3.65, "Sb–Sb": 3.65}, "lowest_mixture_of_other_formulas": [{"formula": "Hf3Sb", "space_group": "I-4", "share_of_atoms": 0.518, "formation_energy_eV_per_atom": -0.439, "structure_is_from": "the Materials Project"}, {"formula": "Hf10PtSb5", "space_group": "I422", "share_of_atoms": 0.296, "formation_energy_eV_per_atom": -0.634, "structure_is_by_analogy": true}, {"formula": "HfPt", "space_group": "Cmcm", "share_of_atoms": 0.185, "formation_energy_eV_per_atom": -1.221, "structure_is_from": "the Materials Project"}], "energy_above_that_mixture_meV_per_atom": -46}, "structure": {"cell": {"a": 7.765, "c": 3.648}, "sites": [["Hf", "3f", 0.4027, 0, 0], ["Hf", "3g", 0.7485, 0, 0.5], ["Pt", "1a", 0, 0, 0], ["Sb", "2d", "1/3", "2/3", 0.5]], "relaxed_in": "r²SCAN", "before_relaxation": {"source": "a calculated one, made by putting other elements into a structure from the Materials Project or the Crystallography Open Database and relaxing it with the learned potential PET-OMat", "space_group": "P-62m", "cell": {"a": 7.803, "c": 3.651}, "sites": [["Hf", "3f", 0.4033, 0, 0], ["Hf", "3g", 0.7477, 0, 0.5], ["Pt", "1a", 0, 0, 0], ["Sb", "2d", "1/3", "2/3", 0.5]]}}, "notes_on_the_results": {"notes": ["The relaxed crystal is itself among the listed phases, one built by analogy with a form of Hf₆NiSb₂.", "No lower state came from starting with parallel spins."]}, "run_times": {"relaxation_and_ground_state": ["r²SCAN single point, 5 runs (9 atoms): from 15 s (250 k-points, light settings) to 29 s (686 k-points) on 4 vCPUs (AMD EPYC), summing to 1.9 min.", "r²SCAN relaxation (9 atoms, 250 k-points, 6 steps): 39 s on 4 vCPUs (AMD EPYC).", "r²SCAN relaxation (9 atoms, 686 k-points, 5 steps): 20 s on 16 vCPUs (AMD EPYC).", "r²SCAN single point with band energies (9 atoms, 275 k-points, bands at 132 k-points): 17 s on 16 vCPUs (AMD EPYC).", "r²SCAN single point with density of states (9 atoms, 128 k-points, 1,024-point k-mesh for the density of states): 24 s on 4 vCPUs (AMD EPYC).", "r²SCAN+SOC single point with density of states (9 atoms, 128 k-points, 1,024-point k-mesh for the density of states): 32 s on 16 vCPUs (AMD EPYC).", "Together these used 30 vCPU-minutes."]}}